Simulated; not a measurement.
{"formula": "Ag2BeGeS4", "space_group": "I-4", "property": "point defect", "of": {"defect": "Ge on S's site"}, "method": {"name": "r²SCAN supercell at one k-point, searched from several starting structures in PBEsol, corrected for its size, and set against HSE06's band edges", "program": "VASP 6.6.1, with our DFT code for the band edges and the permittivity, and pydefect 0.10.1 for the correction", "known_error": "This sort of defect wasn't checked systematically, but donors' levels deeper than 0.1 eV were 0.4 eV from measured ones on average, and anion vacancies' 0.6 eV; formation energies were 0.5 eV off for Schottky and Frenkel pairs, nearly all in halides, and a like calculation of neutral oxygen vacancies was 0.8 eV off."}, "notes": ["Charges from +4 to −2 were calculated, in a supercell of 48 atoms whose images lie 10.2 Å apart. There, at one mean-value k-point, away from Γ, VASP relaxed 23 defect structures with PBEsol, and then, with r²SCAN, the best at each charge that the defect held. A relaxation stops, often at its first step in the second functional, once it is predicted to gain under 4 meV more in the first or 8 meV in the second, and that gain is counted. One that runs out of steps may have up to 50 meV left. The size correction (after Kumagai and Oba) uses a static permittivity of 8.9 to 9.1 by axis.", "The remaining notes are on the crystal's structure and ground state.", "r²SCAN puts Cu's and Ag's filled d levels too high, so such a compound's gap is typically 0.6 to 1.1 eV too narrow, and can close."], "caution": "Some of these results are doubtful; see the notes after them.", "structure": {"cell": {"a": 5.67, "c": 9.837}, "sites": [["Ag", "2a", 0, 0, 0], ["Ag", "2c", 0, 0.5, 0.25], ["Be", "2b", 0, 0, 0.5], ["Ge", "2d", 0, 0.5, 0.75], ["S", "8g", 0.194, 0.2426, 0.6193]], "relaxed_in": "r²SCAN", "starting_structure": "a calculated one, made by putting other elements into a structure from the Materials Project or the Crystallography Open Database and relaxing it with the learned potential PET-OMat"}, "values": {"host_band_gap_eV": 2.66, "stable_charges": [2, 1, 0, -1, -2], "transition_levels": [{"charges": "+2/+1", "above_valence_band_eV": 0.39, "below_conduction_band_eV": 2.27}, {"charges": "+1/0", "above_valence_band_eV": 0.97, "below_conduction_band_eV": 1.69}, {"charges": "0/-1", "above_valence_band_eV": 1.68, "below_conduction_band_eV": 0.98}, {"charges": "-1/-2", "above_valence_band_eV": 2.63, "below_conduction_band_eV": 0.03}], "formation_energy_with_fermi_level_at_valence_band_top_eV": {"+4": 1.49, "+3": 1.65, "+2": 1.03, "+1": 1.42, "0": 2.39, "-1": 4.07, "-2": 6.7}, "formation_energy_with_fermi_level_in_mid_gap_eV": 2.39, "growth_for_these_energies": {"favours_the_defect": "most", "chemical_potentials_from_elements_at_0_K_eV": {"Ge": 0.0, "S": -0.61}, "in_equilibrium_with": ["elemental Ag", "elemental Ge", "solid BeS from the Materials Project"]}, "opposite_growth": {"chemical_potentials_from_elements_at_0_K_eV": {"Ge": -1.31, "S": 0.0}, "in_equilibrium_with": ["elemental S", "solid BeS from the Materials Project", "solid Ag₈GeS₆ from the Materials Project"], "adds_to_formation_energy_eV": 1.92}, "unpaired_electrons": {"+2": 0, "+1": 1, "0": 0, "-1": 1, "-2": 0}, "capture_of_a_carrier": {"charge_before": -1, "captures": "hole", "zero_phonon_line_eV": 1.68, "relaxation_energy_eV": 0.19, "mean_phonon_energy_meV": 36, "huang_rhys_factor": 5.3, "classical_barrier_to_nonradiative_capture_eV": 2.92, "emission_peak_if_radiative_eV": 1.49, "emission_width_at_300_K_eV": 0.25}}, "ground_state": {"method": "r²SCAN", "program": "our DFT code", "energy_above_hull_meV_per_atom": 0, "magnetic_order": "none"}, "notes_on_the_results": {"notes": ["Aligned by the mean electrostatic potential, HSE06's valence-band top lies 0.50 eV below r²SCAN's, and its conduction-band bottom 0.20 eV above r²SCAN's, whose gap is 1.96 eV with the supercell's settings. Unless it is said below, a deep level stays put while those edges move, so its depth changes by that edge's shift.", "At a charge of −2, it has 1 Be at 2.18 Å, 1 Ge at 2.33 Å and 2 Ag at 2.44 to 2.47 Å, where S had 1 Be at 2.12 Å, 1 Ge at 2.23 Å and 2 Ag at 2.56 Å, and lies 0.3 Å off the site. At a charge of −1, with one unpaired electron and 42% of the atoms' spin on one Ge, it has 1 Be at 2.19 Å, 1 Ge at 2.37 Å and 2 Ag at 2.48 Å, where S had 1 Be at 2.12 Å, 1 Ge at 2.23 Å and 2 Ag at 2.56 Å. At a charge of 0, it has 1 Be at 2.22 Å, 1 Ge at 2.41 Å and 2 Ag at 2.48 Å, where S had 1 Be at 2.12 Å, 1 Ge at 2.23 Å and 2 Ag at 2.56 Å. At a charge of +1, with one unpaired electron and 38% of the atoms' spin on one Ge, it has 1 Be at 2.36 Å, 1 Ge at 2.48 Å and 2 Ag at 2.57 to 2.68 Å, where S had 1 Be at 2.12 Å, 1 Ge at 2.23 Å and 2 Ag at 2.56 Å, and lies 0.3 Å off the site. At a charge of +2, it has 1 Be at 2.51 Å, 1 Ge at 2.52 Å and 2 Ag at 2.57 to 2.72 Å, where S had 1 Be at 2.12 Å, 1 Ge at 2.23 Å and 2 Ag at 2.56 Å, and lies 0.4 Å off the site.", "At a charge of +4 it or the atoms near it can rearrange, but the best such structure that was found misses being stable by 0.46 eV where it comes nearest: it has 2 S at 2.43 to 2.48 Å and 2 Ag at 2.56 to 2.70 Å, where S had 1 Be at 2.12 Å, 1 Ge at 2.23 Å and 2 Ag at 2.56 Å (of which 1 Be is now 3.20 Å away and 1 Ge is now 4.47 Å away), and lies 1.6 Å off the site, and one Ge atom has moved 0.8 Å away from the defect's site.", "At a charge of −1 the defect can capture a hole from the valence-band top, which frees 1.68 eV. The atoms then move, by 2.0 amu^½ Å in mass-weighted distance, and give 0.19 eV to phonons, so the emission peaks at 1.49 eV. Of that relaxation, 0.09 eV is the correction for the cell's size, mostly for the ions' polarisation beyond it. The motion and its forces are only those within the cell. By the forces that set off that motion, the phonons' mean energy is 36 meV, and so the Huang–Rhys factor is 5.3. That makes the band 0.19 eV wide at half its height in the cold, and 0.25 eV at 300 K. The two states' parabolas cross 2.9 eV up, which is the classical barrier to capture without light. Any error in HSE06's gap passes into these energies. Stiff modes rule the phonons' mean energy, so the Huang–Rhys factor is a lower bound. In our tests in GaN, this method's emission peaks were 0.15 to 0.9 eV too low.", "That near the conduction-band bottom, and at so high a charge, (−1/−2) may not lie in the gap at all, given the error of the correction for the cell's size.", "At a charge of +3, where it isn't stable, the last carriers may be the band's own, which only so small a cell holds near the defect. The size correction reaches 2.8 eV, so the energy at a charge of +4 is less sure. The level (+2/+1) lies inside r²SCAN's own valence band, and would leave the gap if it moved with that edge to HSE06's. The level (−1/−2) lies inside r²SCAN's own conduction band, and would leave the gap if it moved with that edge to HSE06's. Only the nearest neighbours are listed, so longer bonds may be left out. HSE06 often makes so wide a gap too narrow, by a few tenths of an eV or, in the widest, by over 2 eV, so levels may lie further from one edge or both than is given, and one just inside the true gap may be missed. The edges' error also passes into the formation energies of charged states, and of those with a shallow or localised carrier."]}, "run_times": {"this_property": ["Our DFT code, r²SCAN single point (8 atoms, 4×4×4 k-mesh): 5 s on 4 vCPUs (AMD EPYC).", "Our DFT code, HSE06 single point with band energies (8 atoms, 4×4×4 k-mesh, bands at 2 k-points): 28 s on 16 vCPUs (AMD EPYC).", "Our DFT code, r²SCAN single point with band energies (8 atoms, 5×5×5 k-mesh, bands at 4 k-points): 7 s on 4 vCPUs (AMD EPYC).", "Our DFT code, r²SCAN DFPT Γ-point phonons, permittivity and Born charges with their ground state (8 atoms, 5×5×5 k-mesh, further k-points of its own for the field's response): 27 s on 16 vCPUs (AMD EPYC).", "pydefect, finite-size charge corrections, 30 runs: 2 to 4 s each on 4 vCPUs (AMD EPYC), summing to 67 s.", "Its runs, timed or not, include those on the perfect crystal, and any on an element, but not those behind its hull of competing phases."]}}